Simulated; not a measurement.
{"formula": "Ag3Fe(AsO4)2", "space_group": "C2/m", "property": "band gap", "method": {"name": "HSE06, without phonons or spin–orbit coupling", "program": "dft", "known_error": "In our tests on 44 magnetic insulators of 3d metals, HSE06 missed the measured gap, mostly an edge of absorption, by 0.7 eV on average, and was usually too wide."}, "notes": ["Whether the gap is direct is judged in the zone of the magnetic cell, which is twice as large as the crystal's primitive cell and folds its bands.", "The remaining notes are on the crystal's structure and ground state.", "r²SCAN+U can choose the wrong magnetic order, or give one to a crystal that really has none."], "values": {"band_gap_eV": 2.46, "gap_type": "indirect", "least_direct_gap_eV": 2.64, "sizes_of_the_largest_moments_within_atomic_spheres_μB": {"Fe": 4.1}}, "structure": {"cell": {"a": 8.837, "b": 5.576, "c": 7.3, "beta": 93.97}, "sites": [["Ag", "2a", 0, 0, 0], ["Ag", "4i", 0.3271, 0, 0.8154], ["Fe", "2c", 0, 0, 0.5], ["As", "4i", 0.3421, 0, 0.3039], ["O", "4i", 0.227, 0, 0.478], ["O", "4i", 0.2414, 0, 0.0998], ["O", "8j", 0.0386, 0.2581, 0.6934]], "relaxed_in": "r²SCAN+U (U = 2.5 eV on Fe)", "starting_structure": "a calculated one, made by putting other elements into a structure from the Materials Project or the Crystallography Open Database and relaxing it with the learned potential PET-OMat"}, "ground_state": {"method": "r²SCAN+U", "program": "dft", "energy_above_hull_meV_per_atom": 6, "band_gap_eV": 1.29, "magnetic_order": "antiferromagnetic"}, "run_times": {"this_property": ["HSE06 single point with band energies (28 atoms, 24 k-points, bands at 5 k-points, spin-polarised): 90 s on 16 vCPUs (AMD EPYC)."]}}